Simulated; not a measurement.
{"formula": "Na3Bi", "space_group": "P6_3/mmc", "property": "infrared spectrum", "method": {"name": "r²SCAN+rVV10, from the harmonic vibrations at Γ and the Born charges, with the response to a field in r²SCAN", "program": "dft", "known_error": "In our tests of r²SCAN on 200 measured infrared and Raman lines of 41 crystals, half of the frequencies were within 1.6% and nine in ten within 7%, soft ones worst, but no intensity was compared with a measurement."}, "notes": ["Only a few kinds of bond are examined in naming a mode's motion, so it may also stretch others.", "The lines are at their harmonic, transverse frequencies. Stability away from Γ wasn't calculated. Intensities are areas, averaged over directions and for a mole of the formula as it's written. A relative one has the largest as 100, and is null where symmetry forbids the line. Brackets give the direction of the field that is absorbed. Only the main shares of the kinetic energy are given.", "The remaining notes are on the crystal's structure and ground state.", "Without spin–orbit coupling, the gap in r²SCAN+rVV10 of a compound of Pb, Bi or Po can be far wider than the real one, as it is in PbTe and Bi₂Te₃.", "With spin–orbit coupling a gap in r²SCAN+rVV10 is usually too narrow, so it needn't be nearer the real one than the gap without."], "caution": "Some of these results are doubtful; see the notes after them.", "values": {"infrared_active_lines": 4, "strongest_line_cm-1": null}, "structure": {"cell": {"a": 5.397, "c": 9.601}, "sites": [["Na", "2b", 0, 0, 0.25], ["Na", "4f", "1/3", "2/3", 0.5832], ["Bi", "2c", "1/3", "2/3", 0.25]], "relaxed_in": "r²SCAN+rVV10", "starting_structure": "a measured one from the Crystallography Open Database"}, "ground_state": {"method": "r²SCAN+rVV10", "program": "dft", "energy_above_hull_meV_per_atom": 0, "magnetic_order": "none"}, "notes_on_the_results": {"notes": ["In r²SCAN+rVV10 the least direct gap is only 0.28 eV, under our limit of 0.3 eV, below which the response to a field may not be converged. So the spectrum's numbers are only as calculated, and none but the number of lines counts as a value.", "By symmetry, the optical modes are A1g + E1g + 3E2g, seen in Raman spectra alone; 2A2u + 2E1u, seen in infrared spectra alone; and 3B1g + B2u + E2u, seen in neither.", "The Born charges, as means over directions and each element's atoms, are 0.93 for Na and −2.80 for Bi. A line's dipole needn't follow from the mean Born charges, since their principal values run from 0.34 to 1.16 for Na.", "Spin–orbit coupling closes the gap in r²SCAN+rVV10, so these values, which leave it out, may be far off."]}, "run_times": {"this_property": ["r²SCAN+rVV10 finite-difference Γ-point phonons with their ground state (8 atoms, 196 k-points): 35 s on 16 vCPUs (AMD EPYC).", "r²SCAN DFPT permittivity and Born charges with their ground state (8 atoms, 196 k-points, 726-point k-mesh for the density and further k-points of its own for the field's response): 45 s on 16 vCPUs (AMD EPYC).", "Together these used 21 vCPU-minutes."]}}